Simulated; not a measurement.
{"material": "amorphous Hf₄₅Zr₂₃Si₁₈Al₁₄ oxynitride with 23% N", "family": "amorphous high-κ oxides", "design": {"base": "Hf", "second": "Al", "second_percent": 14, "third": "Zr", "third_percent": 23, "fourth": "Si", "fourth_percent": 18, "nitrogen": 23}, "nominal_atomic_percent": {"Al": 5.13, "Hf": 16.48, "N": 14.58, "O": 48.8, "Si": 6.59, "Zr": 8.42}, "method": "One cell of this glass, which learned potentials quenched from the melt and DFT then relaxed. One cell's values scatter about the glass's. Springs kept the hot anions from pairing. So fast a quench leaves more disorder than a real glass has, and the composition may really crystallise or unmix. VASP then calculated the cells in r²SCAN+rVV10 at one k-point, without spin. A cell counts as relaxed if no force is over 0.15 eV/Å. A learned potential proposes how the ions follow a strain or a field, and directions in which it slides are pinned. That can leave one cell's modulus a fifth too high. The moduli are Voigt's averages, an upper bound. Neighbours are counted within 1.32 times the cation's usual distance to its three nearest anions, and their means are over the cations. The mean bond length averages each kind of bond's median. The formation energy is from the elements' crystals and molecules, whose runs had their own cutoff and k-meshes, with no correction. The electrons' responses are plain r²SCAN's. The spectrum is of independent electrons on a finer mesh, with the empty bands raised by HSE06's shift. Tauc's line is fitted where α is 30,000 to 200,000 per cm, and no gap is given where it ends well below the cells' lowest transitions. The index is at 633 nm, from ε∞ in a finite field, with that spectrum's dispersion.", "check_against_measurements": {"summary": "Against measurements on dense films and bulk glasses of oxides and oxynitrides, this method's mean error, and its root-mean-square error in a change, were: density 1% low and 5% (45 cases); Young's modulus 18% low and 21% (29 cases); index 1% high and 3% (34 cases); dielectric constant κ 3% low and 37% (76 cases); Tauc gap 13% low and 23% (31 cases, and 1 with no value). Over amorphous materials of all sorts, they were 1% high and 2% for 50 bond lengths, and 1% high and 13% for 53 coordination numbers. No formation energy or thermal conductivity was compared.", "properties": {"density": {"bar": "met", "least_change_taken_as_resolved": "12%"}, "Young's modulus": {"bar": "missed, with an error in a change of 21% (23% among films), against a bar of 11% and 64% for predicting no change", "least_change_taken_as_resolved": "26%"}, "refractive index": {"bar": "missed, with an error in a change of 4.1% among films, against a bar of 3.5% and 19% for predicting no change", "least_change_taken_as_resolved": "7%"}, "dielectric constant κ": {"bar": "missed, with an error in a change of 37% (45% among films), against a bar of 15% and 90% for predicting no change", "least_change_taken_as_resolved": "57%"}, "Tauc gap": {"bar": "missed, with an error in a change of 23%, against a bar of 9% and 39% for predicting no change", "least_change_taken_as_resolved": "26%"}, "mean bond length": {"bar": "missed, with an error in a change of 2.7% among films, against a bar of 2% and 22% for predicting no change", "least_change_taken_as_resolved": "4%"}, "mean coordination number": {"bar": "missed, with an error in a change of 13% (15% among films), against a bar of 10% and 69% for predicting no change", "least_change_taken_as_resolved": "17%"}}}, "atoms_in_the_cell": {"Al": 6, "Hf": 16, "N": 14, "O": 48, "Si": 6, "Zr": 8}, "density_g_per_cm3": 6.735, "youngs_modulus_gpa": 139.636, "mean_coordination": 5.5, "mean_bond_length_angstrom": 2.037, "formation_energy_ev_per_atom": -2.993, "static_dielectric_constant": 19.609, "refractive_index": 2.134, "tauc_gap_ev": 3.67, "bulk_modulus_gpa": 118.242, "shear_modulus_gpa": 53.575, "electronic_dielectric_constant": 4.372, "hse06_gap_between_levels_at_gamma_ev": 4.102, "failures": [], "structure_from_the_learned_potential": {"cubic_cell_side_angstrom": 10.684, "positions_angstrom": {"Al": [[10.233, 10.576, 8.452], [6.487, 5.915, 1.318], [2.319, 7.103, 8.792], [9.854, 2.727, 9.139], [5.165, 5.796, 4.31], [8.554, 7.85, 9.022]], "Hf": [[5.73, 0.182, 5.684], [0.274, 8.555, 0.224], [8.7, 0.161, 0.706], [0.202, 5.405, 0.127], [0.768, 10.448, 5.439], [2.779, 3.665, 9.628], [8.497, 5.594, 4.147], [10.261, 8.319, 3.472], [10.019, 7.642, 6.497], [6.19, 7.088, 7.029], [8.252, 3.668, 0.827], [1.634, 0.985, 0.155], [1.076, 5.597, 4.181], [4.208, 3.639, 1.909], [9.182, 2.304, 6.129], [2.884, 7.553, 6.014]], "N": [[1.613, 5.425, 9.225], [1.093, 3.616, 4.313], [7.174, 3.301, 8.06], [7.238, 1.43, 6.362], [2.983, 10.328, 1.163], [10.667, 10.53, 10.259], [4.498, 1.936, 6.346], [4.981, 9.435, 10.306], [2.832, 4.874, 0.858], [9.65, 9.409, 5.388], [9.853, 7.084, 10.181], [8.363, 7.689, 4.171], [9.09, 1.269, 8.131], [6.706, 4.762, 10.582]], "O": [[4.724, 3.505, 9.301], [7.951, 9.286, 10.174], [8.899, 3.615, 4.615], [1.118, 7.231, 7.456], [4.468, 4.372, 5.037], [6.333, 2.672, 4.176], [6.858, 8.996, 6.127], [9.735, 8.916, 8.14], [6.652, 7.696, 8.981], [6.737, 5.6, 5.234], [9.773, 9.289, 1.76], [3.755, 7.269, 7.789], [2.785, 6.207, 3.258], [1.23, 7.015, 1.292], [7.353, 10.388, 4.113], [4.77, 0.184, 3.799], [8.559, 1.743, 2.302], [10.223, 6.307, 3.09], [3.413, 2.529, 3.288], [10.174, 4.041, 1.648], [1.079, 1.482, 2.057], [3.324, 2.341, 0.538], [10.212, 3.472, 7.465], [2.271, 8.455, 9.957], [8.301, 6.97, 7.352], [6.357, 0.934, 9.122], [9.436, 4.319, 9.92], [5.235, 5.431, 2.55], [2.338, 3.4, 7.465], [6.573, 7.584, 0.955], [8.798, 1.979, 10.519], [1.265, 9.865, 3.556], [4.749, 7.221, 5.298], [3.762, 7.567, 1.186], [5.754, 2.419, 1.346], [2.448, 9.458, 6.165], [0.957, 7.656, 4.906], [10.226, 1.306, 4.812], [5.753, 5.318, 7.795], [4.694, 10.039, 7.113], [7.799, 5.144, 2.305], [2.281, 1.146, 5.19], [6.727, 0.125, 1.127], [2.286, 5.505, 5.857], [0.906, 2.67, 9.848], [3.161, 0.91, 9.265], [10.2, 5.692, 5.758], [0.912, 0.344, 7.434]], "Si": [[6.163, 4.284, 9.041], [6.424, 8.574, 10.385], [3.549, 8.951, 0.335], [2.754, 6.377, 1.63], [7.401, 1.615, 8.094], [7.992, 9.141, 4.951]], "Zr": [[6.012, 3.333, 6.109], [2.899, 3.162, 5.362], [10.46, 2.626, 3.141], [0.921, 4.894, 7.289], [3.145, 0.546, 7.266], [4.996, 0.904, 10.538], [2.83, 0.492, 3.121], [6.598, 1.234, 2.91]]}}, "structure_relaxed_by_dft": {"cubic_cell_side_angstrom": 10.636, "positions_angstrom": {"Al": [[10.172, 10.506, 8.433], [6.409, 6.023, 1.226], [2.416, 7.021, 8.771], [9.824, 2.657, 9.173], [5.136, 5.884, 4.236], [8.44, 7.733, 9.042]], "Hf": [[5.681, 0.186, 5.673], [0.25, 8.436, 0.072], [8.724, 0.119, 0.723], [0.143, 5.28, 0.146], [0.713, 10.424, 5.497], [2.851, 3.577, 9.739], [8.436, 5.578, 4.032], [10.212, 8.315, 3.471], [9.983, 7.535, 6.565], [5.989, 7.135, 7.071], [8.008, 3.711, 0.717], [1.639, 0.933, 0.198], [1.052, 5.574, 4.192], [4.424, 3.569, 2.085], [9.177, 2.412, 6.114], [2.818, 7.548, 5.966]], "N": [[1.716, 5.351, 9.252], [1.047, 3.59, 4.291], [7.162, 3.329, 7.915], [7.236, 1.474, 6.195], [2.78, 10.136, 1.241], [10.598, 10.52, 10.244], [4.532, 1.99, 6.209], [4.899, 9.513, 10.256], [2.982, 4.736, 0.968], [9.572, 9.35, 5.548], [9.693, 6.91, 10.198], [8.341, 7.655, 4.207], [9.038, 1.25, 8.075], [6.637, 4.932, 10.382]], "O": [[4.785, 3.366, 9.268], [7.893, 9.28, 10.079], [8.745, 3.596, 4.542], [1.201, 7.133, 7.449], [4.427, 4.405, 4.826], [6.16, 2.799, 3.815], [6.772, 8.941, 6.182], [9.854, 8.756, 8.333], [6.51, 7.676, 8.995], [6.691, 5.58, 5.122], [9.772, 9.129, 1.681], [3.828, 7.273, 7.734], [2.714, 6.305, 3.233], [1.25, 6.895, 1.137], [7.292, 10.265, 4.157], [4.765, 0.166, 3.777], [8.657, 1.356, 2.424], [10.19, 6.31, 3.06], [3.395, 2.448, 3.313], [9.993, 3.972, 1.662], [1.132, 1.493, 2.081], [3.52, 2.25, 0.695], [10.253, 3.406, 7.513], [2.254, 8.44, 9.83], [8.209, 6.977, 7.373], [6.344, 0.929, 8.95], [9.331, 4.26, 9.831], [5.21, 5.539, 2.493], [2.381, 3.28, 7.45], [6.535, 7.713, 1.009], [8.718, 1.966, 10.535], [1.156, 9.818, 3.616], [4.697, 7.264, 5.255], [3.767, 7.466, 1.025], [6.069, 2.582, 1.229], [2.454, 9.451, 6.137], [0.914, 7.611, 4.948], [10.176, 1.328, 4.854], [5.623, 5.253, 7.624], [4.643, 10.097, 7.159], [7.724, 5.207, 2.181], [2.239, 1.157, 5.21], [6.656, 0.167, 1.093], [2.314, 5.433, 5.83], [0.91, 2.708, 9.954], [3.121, 1.046, 9.28], [10.159, 5.617, 5.772], [0.939, 0.336, 7.485]], "Si": [[6.12, 4.288, 8.886], [6.342, 8.652, 10.354], [3.491, 8.922, 0.311], [2.774, 6.3, 1.59], [7.375, 1.642, 7.946], [7.946, 9.063, 5.04]], "Zr": [[6.042, 3.388, 5.883], [2.9, 3.179, 5.293], [10.385, 2.567, 3.094], [1.022, 4.8, 7.327], [3.106, 0.669, 7.252], [5.078, 1.034, 10.426], [2.788, 0.453, 3.156], [6.653, 1.127, 2.896]]}}, "run_times": ["melt and quench on the learned potential PET-MAD-S 1.6 (with VASP's single points, to correct its pressure), 6 runs (98 to 104 atoms): 5,263 to 7,716 s each on 4 vCPUs (AMD EPYC).", "r²SCAN+rVV10 relaxation in VASP, 6 runs (98 to 104 atoms): 469 to 1,911 s each on 16 vCPUs (AMD EPYC).", "r²SCAN response to a field in VASP, 4 runs (98 to 104 atoms): 1,842 to 2,497 s each on 16 vCPUs (AMD EPYC).", "r²SCAN+rVV10 force constants in VASP, 4 runs (98 to 104 atoms): 479 to 687 s each on 16 vCPUs (AMD EPYC, Intel Xeon).", "r²SCAN+rVV10 elastic constants in VASP, 6 runs (98 to 104 atoms): 814 to 1,491 s each on 16 vCPUs (AMD EPYC, Intel Xeon).", "HSE06 levels in VASP, 4 runs (98 to 104 atoms): 234 to 259 s each on 16 vCPUs (AMD EPYC).", "r²SCAN optical spectrum in VASP, 4 runs (98 to 104 atoms): 742 to 1,141 s each on 16 vCPUs (AMD EPYC)."]}